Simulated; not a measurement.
{"formula": "AgZn2AlTe4", "space_group": "I-42m", "property": "vacancy", "of": {"defect": "Al vacancy", "charge": 0}, "method": {"name": "r²SCAN+rVV10 supercell, relaxed in a fixed cell", "program": "dft", "known_error": "In 25 pure metals the vacancy's energy was 0.3 eV from the measured one on average and up to 1.1 eV off, and five vacancies other than O's in compounds with a gap were 0.2 to 1.1 eV too low; no alloy or metallic compound was checked, and of magnetic compounds only two oxides, whose O vacancies were 0.3 and 0.9 eV too high."}, "notes": ["It is in a supercell of 64 atoms that repeats every 12.4 Å.", "In the compound the chemical potential of Al is at most its element's, and wherever it is lower, the vacancy costs less by as much.", "Only the neutral defect was calculated, though in a crystal with a gap a charged one may cost less.", "The values leave out spin–orbit coupling.", "The remaining notes are on the crystal's structure and ground state.", "r²SCAN+rVV10 puts Cu's and Ag's filled d levels too high, so such a compound's gap is typically 0.6 to 1.1 eV too narrow, and can close.", "With spin–orbit coupling a gap in r²SCAN+rVV10 is usually too narrow, so it needn't be nearer the real one than the gap without."], "structure": {"cell": {"a": 6.202, "c": 12.129}, "sites": [["Ag", "2a", 0, 0, 0], ["Zn", "4d", 0, 0.5, 0.25], ["Al", "2b", 0, 0, 0.5], ["Te", "8i", 0.2406, 0.2406, 0.3719]], "relaxed_in": "r²SCAN+rVV10", "starting_structure": "a calculated one, made by putting other elements into a structure from the Materials Project or the Crystallography Open Database and relaxing it with the learned potential PET-OMat"}, "values": {"formation_energy_with_its_atom_put_in_its_element_eV": 3.28, "the_same_with_no_atom_moved_eV": 3.77, "element_as": "fcc Al (space group Fm-3m)", "change_of_net_moment_muB": 1.1}, "ground_state": {"method": "r²SCAN+rVV10", "program": "dft", "energy_above_hull_meV_per_atom": 5, "magnetic_order": "none"}, "notes_on_the_results": {"notes": ["Relaxing moves the nearest atoms: 4 Te by 0.29 Å inwards. The distances that shorten by 0.4 Å or more, to under 3.6 Å, are 2 Te–Te from 4.22 to 3.53 Å.", "The crystal's gap in r²SCAN+rVV10 is 1.62 eV, and the vacancy leaves 3.0 empty states about 0.2 eV above the valence band.", "A learned potential (PET-OMat) gave DFT its first guess, and found no other low minimum by pushing the atoms around this vacancy. From the undistorted crystal, DFT reached the same energy. Three further starting structures for DFT had a new bond between two of the vacancy's anions, or one anion moved into the empty site. Those gave no clearly lower form. Also relaxed: the same site from a starting structure with bonded anions, at the same energy (its largest move is Te's 0.64 Å and its shortest new contact is Te–Te at 2.94 Å); the same site from a starting structure with bonded anions, 0.67 eV higher (its largest move is Te's 0.73 Å and its shortest new contact is Te–Te at 2.86 Å). A hybrid might put the form with bonded anions lowest, since a functional without exact exchange favours holes that are spread out. HSE with 34.5% exact exchange and spin–orbit coupling puts the Te–Te pair of CdTe's Cd vacancy 0.52 eV under the tetrahedral form (Kavanagh et al., arXiv:2103.00984)."]}, "run_times": {"this_property": ["The learned potential PET-OMat, relaxations of a supercell with a vacancy (63 atoms, 1 defect position): 32 s on 16 vCPUs (AMD EPYC).", "r²SCAN+rVV10 relaxation in a fixed cell, 11 runs (9 k-points): from 49 s (63 atoms, 5 steps) to 3.1 min (63 atoms, spin-polarised, 8 steps) on 16 vCPUs, summing to 19 min.", "r²SCAN+rVV10 single point, 13 runs (63 atoms, spin-polarised): from 35 s (9 k-points) to 2.5 min (16 k-points) on 16 vCPUs, summing to 20 min.", "r²SCAN+rVV10 single point, 2 runs (8 atoms): 11 s (72 k-points) and 12 s (128 k-points) on 4 vCPUs (Intel Xeon).", "Together these used 11 vCPU-hours.", "Its runs, timed or not, include those on the perfect crystal, but not any shared ones behind its element's energy."]}}